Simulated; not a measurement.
{"material": "ScGa₃ on InGaAs₂(001)", "family": "metallic compounds on III–V and II–VI semiconductors", "design": {"semiconductor": "InGaAs2", "face": "(001)", "contact": "ScGa3"}, "name": "ScGa₃ on InGaAs₂(001)", "semiconductor": "InGaAs2", "semiconductor_face": "(001)", "contact": "ScGa3", "contact_structure": "relaxed from COD 1523115", "contact_space_group": "Pm-3m", "spin": "none, so any magnetic order is left out", "terminating_element": null, "segregated_element": null, "method": "Periodic cells of alternating semiconductor and contact, each with two interfaces and its own orientation of the contact, which takes the strain. The learned potential PET-MAD chose each cell's endings and arrangement. Our DFT code then relaxed all but the semiconductor's middle in r²SCAN (with that build's own PAW datasets, at 480 eV). That build's own runs of the bulk crystals set its energies and levels against tables of the crystals' lattices, energies of formation and HSE06 band edges. Those tables and the comparison with measurements were made beforehand, with older builds of our DFT code. A barrier joins r²SCAN's Fermi level to the bulk's HSE06 band edges through the electrostatic potential in that middle, with spin–orbit coupling in the valence edge. It and the interface energy are means of the cell's two interfaces. The interface energy is against the bulk semiconductor and the strained contact, whose strain energy is the learned potential's, at the chemical potentials given, which are in the middle of any range that is left free, and against the pure element for any added atoms. That with no reservoir has each cell at the potentials that favour it least, of those that the two crystals allow with the difference between the two mixed elements held as given. A relaxation has settled once its forces are under 0.12 eV/Å and the next step promises under 0.03 eV, or once they are under 0.35 eV/Å and two steps have gained under 0.03 eV.", "check_against_measurements": {"summary": "This method failed its comparison with measurements on such contacts. Against 47 published barriers of cleanly laid contacts on III–V crystals, nearly all pure metals and two on an antimony-covered face, it was 0.30 eV off (root mean square), and 0.19 eV too low on average. The difference between two contacts on one crystal was 0.22 eV off, which is worse than the 0.17 eV of predicting none, though the difference between two semiconductors under one metal did beat that. These compounds, the ordered alloys and interface energies are unchecked. So these values are this method's, and aren't known to be a real contact's.", "properties": {}}, "notes": ["arsenic's chemical potential is against its layers as r²SCAN relaxed them, which lie much further apart than in grey arsenic", "every interface is clean and at 0 K; the search lets the outer 3 to 4 Å of each crystal mix, which for a reactive metal can take up most or all of the contact, as that may be only 11 Å thick", "the search is short and can miss the lowest arrangement, and the barriers have no image lowering or band bending", "the k-mesh is shifted to leave out the zone's centre, so states at a band's very edge aren't sampled; a negative barrier means that the Fermi level lies in the band, and its size is rough", "VASP supplied the band edges' small steps from the k-mesh to the true extrema, and the spin–orbit shift", "the two mixed elements' chemical potentials differ as the energies of formation of InAs and GaAs do, or as nearly as the contact allows", "InGaAs₂ is an ordered crystal, which stands for the alloy with equal parts"], "caution": "Some of these results are doubtful; see the notes after them.", "electron_barrier_eV": -0.22, "hole_barrier_eV": 0.74, "hse06_band_gap_eV": 0.52, "interface_energy_J_per_m2": null, "interface_energy_with_no_reservoir_J_per_m2": null, "values_are": "means over the cells", "cells_without_a_result": 0, "barrier_standard_error_eV": 0.1, "barrier_standard_error_is": "from the 0.14 eV by which such a contact's cells usually scatter", "chemical_potentials_against_the_elements_eV": {"In": -0.28, "Ga": -0.41, "As": -0.44, "Sc": -0.85}, "cells": [{"contact_face": "(100)", "contact_strains_percent": [2.0, 2.0], "area_angstrom2": 86.3, "formula": "As45Ga64In20Sc23", "electron_barrier_eV": -0.16, "hole_barrier_eV": 0.68, "interface_energy_J_per_m2": null, "rough_electron_barriers_at_the_semiconductors_upper_and_lower_faces_from_the_field_in_its_middle_eV": [-0.28, -0.04], "k_mesh": [4, 4, 1], "largest_force_eV_per_angstrom": 0.042, "relaxation_settled": true, "thickest_mixed_layer_angstrom": 3.0, "contact_atoms": 67, "contact_atoms_over_3.6_angstrom_from_the_semiconductors": 36, "structure_from_the_learned_potential": {"lattice_angstrom": [[4.154, 8.308, 0.0], [-8.308, 4.154, 0.0], [4.086, 2.688, 39.319]], "species": ["Ga", "Ga", "Ga", "Ga", "Ga", "Ga", "Ga", "Ga", "Ga", "Ga", "Sc", "Sc", "Sc", "Sc", "Sc", "As", "As", "As", "As", "As", "In", "In", "Sc", "In", "In", "In", "Sc", "As", "As", "As", "As", "As", "Ga", "Ga", "Ga", "Ga", "Ga", "As", "As", "As", "As", "As", "In", "In", "In", "In", "In", "As", "As", "As", "As", "As", "Ga", "Ga", "Ga", "Ga", "Ga", "As", "As", "As", "As", "As", "In", "In", "In", "In", "In", "As", "As", "As", "As", "As", "Ga", "Ga", "Ga", "Ga", "Ga", "As", "As", "As", "As", "As", "In", "In", "In", "In", "In", "As", "As", "As", "As", "As", "Ga", "Ga", "Ga", "Ga", "Ga", "Sc", "As", "Ga", "As", "As", "As", "Ga", "Sc", "Sc", "Sc", "Sc", "Ga", "Ga", "Sc", "As", "Ga", "Ga", "Ga", "Ga", "Ga", "Ga", "Ga", "Ga", "Ga", "Ga", "Sc", "Sc", "Sc", "Sc", "Sc", "Ga", "Ga", "Ga", "Ga", "Ga", "Ga", "Ga", "Ga", "Ga", "Ga", "Ga", "Ga", "Ga", "Ga", "Ga", "Sc", "Sc", "Sc", "Sc", "Sc", "Ga", "Ga", "Ga", "Ga", "Ga"], "cartesian_positions_angstrom": [[-5.001, 7.84, -15.361], [-0.019, 1.036, -15.397], [-2.908, 1.471, -15.419], [-2.141, 7.337, -15.279], [-5.505, 4.866, -15.39], [-4.601, 10.687, -15.285], [0.825, 6.887, -15.312], [0.392, 4.018, -15.318], [-2.569, 4.412, -15.303], [-1.768, 10.23, -15.33], [-1.201, 2.563, -13.373], [2.097, 5.255, -13.244], [-4.004, 6.212, -13.33], [-0.316, 8.625, -13.341], [-7.145, 3.676, -13.217], [-4.173, 3.278, -13.26], [-0.779, 5.753, -12.566], [-2.895, 9.087, -12.205], [-6.747, 6.682, -12.463], [2.427, 8.236, -12.327], [-2.822, 4.372, -11.171], [-2.184, 10.795, -10.212], [0.189, 4.094, -10.572], [2.307, 6.184, -10.384], [-1.995, 1.69, -10.275], [-6.179, 5.444, -10.186], [-2.03, 7.115, -10.478], [-4.016, 6.242, -8.811], [-0.051, 6.254, -8.808], [0.002, 10.296, -8.755], [-4.158, 10.437, -8.527], [0.057, 2.085, -8.605], [-4.082, 4.161, -7.382], [-4.208, 8.268, -7.305], [0.009, 0.002, -7.17], [-0.013, 4.252, -7.267], [-0.033, 8.275, -7.296], [-6.155, 4.16, -5.942], [2.056, 4.157, -5.923], [2.042, 8.316, -5.912], [-2.08, 4.153, -5.935], [-2.108, 8.292, -5.935], [-2.077, 10.385, -4.323], [-6.231, 6.231, -4.323], [2.077, 6.231, -4.323], [-2.077, 2.077, -4.323], [-2.077, 6.231, -4.323], [-4.154, 2.077, -2.726], [-4.154, 6.231, -2.726], [-4.154, 10.385, -2.726], [-0.0, 2.077, -2.726], [-0.0, 6.231, -2.726], [-4.154, 4.154, -1.363], [-4.154, 8.308, -1.363], [0.0, 0.0, -1.363], [-0.0, 4.154, -1.363], [-0.0, 8.308, -1.363], [-6.231, 4.154, 0.0], [2.077, 4.154, 0.0], [2.077, 8.308, 0.0], [-2.077, 4.154, 0.0], [-2.077, 8.308, 0.0], [-2.077, 10.385, 1.597], [-6.231, 6.231, 1.597], [2.077, 6.231, 1.597], [-2.077, 2.077, 1.597], [-2.077, 6.231, 1.597], [-4.154, 2.077, 3.195], [-4.154, 6.231, 3.195], [-4.154, 10.385, 3.195], [-0.0, 2.077, 3.195], [-0.0, 6.231, 3.195], [-4.154, 4.154, 4.557], [-4.154, 8.308, 4.557], [0.0, 0.0, 4.557], [-0.0, 4.154, 4.557], [-0.0, 8.308, 4.557], [-6.243, 4.153, 5.959], [2.059, 4.179, 5.971], [2.067, 8.236, 5.932], [-2.07, 4.15, 5.91], [-2.048, 8.325, 5.923], [-2.184, 2.042, 7.431], [-1.943, 6.234, 7.469], [-6.264, 6.239, 7.541], [-2.135, 10.377, 7.538], [2.068, 6.227, 7.635], [-4.041, 6.342, 8.952], [-0.174, 2.02, 9.14], [-0.042, 10.324, 9.189], [-4.136, 10.365, 9.239], [-0.003, 6.186, 9.276], [-4.068, 4.286, 10.25], [-4.174, 8.267, 10.546], [-8.071, 4.105, 10.602], [0.055, 4.097, 10.626], [-0.01, 8.108, 10.877], [-2.23, 1.775, 11.056], [-5.97, 4.832, 11.602], [-6.195, 7.381, 11.677], [-2.127, 4.303, 11.953], [-2.224, 7.944, 12.025], [3.226, 8.48, 12.826], [-3.638, 3.062, 13.687], [0.392, 8.58, 13.701], [-3.02, 6.155, 13.871], [-0.38, 2.88, 13.87], [2.839, 5.721, 13.86], [-0.025, 5.82, 13.962], [-2.612, 9.379, 13.989], [-6.613, 3.967, 14.032], [-5.831, 6.922, 14.097], [-2.26, 1.747, 15.833], [-1.356, 7.508, 15.849], [-1.734, 4.557, 15.859], [-0.989, 10.304, 15.876], [-4.169, 8.034, 15.919], [-4.57, 4.824, 15.881], [1.578, 7.179, 15.952], [1.17, 4.252, 15.946], [-3.944, 10.874, 16.023], [0.584, 1.307, 16.072], [-6.322, 3.804, 17.914], [-0.526, 2.98, 17.984], [-3.043, 6.25, 17.901], [-5.528, 9.589, 17.997], [0.291, 8.749, 17.985], [-2.59, 9.205, 17.941], [3.173, 8.369, 17.978], [-3.399, 3.311, 17.9], [-5.927, 6.696, 17.876], [-0.132, 5.889, 17.914], [-3.831, 10.84, 19.952], [-2.187, 1.695, 19.972], [-4.709, 5.058, 19.942], [1.145, 4.179, 19.96], [-1.348, 7.495, 19.938], [-0.916, 10.456, 19.926], [-7.606, 5.437, 19.986], [-1.802, 4.592, 19.947], [-4.246, 7.946, 19.94], [1.563, 7.11, 20.008], [-6.338, 3.78, 21.922], [-0.541, 2.957, 21.974], [-3.0, 6.268, 21.899], [-5.516, 9.614, 21.966], [0.298, 8.764, 21.963], [-2.622, 9.212, 22.02], [3.235, 8.383, 22.066], [-3.458, 3.38, 22.067], [-5.896, 6.658, 22.02], [-0.123, 5.855, 22.06]]}, "structure_relaxed_in_r2scan": {"lattice_angstrom": [[4.154, 8.308, 0.0], [-8.308, 4.154, 0.0], [4.111, 2.689, 39.325]], "species": ["Ga", "Ga", "Ga", "Ga", "Ga", "Ga", "Ga", "Ga", "Ga", "Ga", "Sc", "Sc", "Sc", "Sc", "Sc", "As", "As", "As", "As", "As", "In", "In", "Sc", "In", "In", "In", "Sc", "As", "As", "As", "As", "As", "Ga", "Ga", "Ga", "Ga", "Ga", "As", "As", "As", "As", "As", "In", "In", "In", "In", "In", "As", "As", "As", "As", "As", "Ga", "Ga", "Ga", "Ga", "Ga", "As", "As", "As", "As", "As", "In", "In", "In", "In", "In", "As", "As", "As", "As", "As", "Ga", "Ga", "Ga", "Ga", "Ga", "As", "As", "As", "As", "As", "In", "In", "In", "In", "In", "As", "As", "As", "As", "As", "Ga", "Ga", "Ga", "Ga", "Ga", "Sc", "As", "Ga", "As", "As", "As", "Ga", "Sc", "Sc", "Sc", "Sc", "Ga", "Ga", "Sc", "As", "Ga", "Ga", "Ga", "Ga", "Ga", "Ga", "Ga", "Ga", "Ga", "Ga", "Sc", "Sc", "Sc", "Sc", "Sc", "Ga", "Ga", "Ga", "Ga", "Ga", "Ga", "Ga", "Ga", "Ga", "Ga", "Ga", "Ga", "Ga", "Ga", "Ga", "Sc", "Sc", "Sc", "Sc", "Sc", "Ga", "Ga", "Ga", "Ga", "Ga"], "cartesian_positions_angstrom": [[-4.999, 7.859, -15.319], [-0.055, 1.051, -15.336], [-2.914, 1.475, -15.401], [-2.159, 7.345, -15.269], [-5.508, 4.891, -15.392], [-4.632, 10.69, -15.243], [0.798, 6.892, -15.344], [0.382, 3.997, -15.319], [-2.58, 4.409, -15.327], [-1.749, 10.25, -15.332], [-1.215, 2.62, -13.369], [2.013, 5.257, -13.252], [-3.975, 6.166, -13.372], [-0.341, 8.587, -13.369], [-7.116, 3.718, -13.261], [-4.17, 3.24, -13.286], [-0.77, 5.685, -12.53], [-2.854, 9.049, -12.196], [-6.735, 6.648, -12.496], [2.423, 8.224, -12.364], [-2.848, 4.292, -11.155], [-2.162, 10.784, -10.23], [0.22, 4.054, -10.589], [2.269, 6.201, -10.376], [-1.974, 1.643, -10.288], [-6.135, 5.433, -10.208], [-2.058, 6.995, -10.488], [-4.031, 6.265, -8.752], [-0.074, 6.247, -8.758], [0.021, 10.308, -8.733], [-4.164, 10.426, -8.539], [0.081, 2.072, -8.605], [-4.078, 4.165, -7.381], [-4.216, 8.271, -7.292], [0.005, -0.013, -7.179], [-0.022, 4.227, -7.265], [-0.024, 8.284, -7.29], [-6.16, 4.161, -5.934], [2.042, 4.163, -5.906], [2.047, 8.317, -5.9], [-2.078, 4.153, -5.92], [-2.108, 8.302, -5.923], [-2.077, 10.385, -4.323], [-6.231, 6.231, -4.323], [2.077, 6.231, -4.323], [-2.077, 2.077, -4.323], [-2.077, 6.231, -4.323], [-4.154, 2.077, -2.726], [-4.154, 6.231, -2.726], [-4.154, 10.385, -2.726], [0.0, 2.077, -2.726], [0.0, 6.231, -2.726], [-4.154, 4.154, -1.363], [-4.154, 8.308, -1.363], [0.0, 0.0, -1.363], [0.0, 4.154, -1.363], [0.0, 8.308, -1.363], [-6.231, 4.154, 0.0], [2.077, 4.154, 0.0], [2.077, 8.308, 0.0], [-2.077, 4.154, 0.0], [-2.077, 8.308, 0.0], [-2.077, 10.385, 1.597], [-6.231, 6.231, 1.597], [2.077, 6.231, 1.597], [-2.077, 2.077, 1.597], [-2.077, 6.231, 1.597], [-4.154, 2.077, 3.195], [-4.154, 6.231, 3.195], [-4.154, 10.385, 3.195], [0.0, 2.077, 3.195], [0.0, 6.231, 3.195], [-4.154, 4.154, 4.557], [-4.154, 8.308, 4.557], [0.0, 0.0, 4.557], [0.0, 4.154, 4.557], [0.0, 8.308, 4.557], [-6.238, 4.151, 5.944], [2.062, 4.176, 5.956], [2.066, 8.252, 5.921], [-2.072, 4.156, 5.897], [-2.049, 8.332, 5.907], [-2.186, 2.057, 7.441], [-1.937, 6.242, 7.466], [-6.253, 6.234, 7.547], [-2.131, 10.379, 7.553], [2.078, 6.231, 7.629], [-4.033, 6.355, 8.948], [-0.162, 2.05, 9.104], [-0.031, 10.329, 9.173], [-4.137, 10.376, 9.23], [0.006, 6.177, 9.261], [-4.051, 4.28, 10.232], [-4.176, 8.279, 10.569], [-8.107, 4.14, 10.571], [0.043, 4.092, 10.642], [0.026, 8.082, 10.883], [-2.239, 1.776, 11.099], [-5.985, 4.816, 11.534], [-6.198, 7.348, 11.673], [-2.122, 4.325, 11.927], [-2.197, 7.962, 12.031], [3.228, 8.457, 12.834], [-3.605, 3.085, 13.71], [0.38, 8.591, 13.718], [-2.997, 6.158, 13.874], [-0.362, 2.883, 13.89], [2.824, 5.722, 13.89], [-0.01, 5.818, 13.981], [-2.661, 9.382, 13.987], [-6.577, 3.982, 14.005], [-5.852, 6.857, 14.087], [-2.255, 1.728, 15.817], [-1.334, 7.494, 15.852], [-1.748, 4.549, 15.85], [-1.022, 10.315, 15.861], [-4.168, 8.046, 15.885], [-4.568, 4.816, 15.874], [1.557, 7.181, 15.936], [1.164, 4.267, 15.937], [-3.957, 10.921, 15.986], [0.545, 1.268, 16.023], [-6.338, 3.805, 17.913], [-0.543, 2.974, 17.969], [-3.06, 6.248, 17.889], [-5.524, 9.589, 17.999], [0.289, 8.749, 17.972], [-2.599, 9.199, 17.913], [3.174, 8.369, 18.012], [-3.414, 3.312, 17.915], [-5.944, 6.706, 17.85], [-0.14, 5.886, 17.875], [-3.843, 10.858, 19.952], [-2.188, 1.683, 19.969], [-4.695, 5.022, 19.949], [1.126, 4.197, 19.979], [-1.361, 7.492, 19.94], [-0.948, 10.44, 19.939], [-7.606, 5.44, 19.97], [-1.824, 4.583, 19.945], [-4.274, 7.912, 19.935], [1.519, 7.101, 19.996], [-6.336, 3.772, 21.928], [-0.548, 2.951, 21.968], [-2.999, 6.289, 21.927], [-5.502, 9.609, 21.947], [0.302, 8.788, 21.952], [-2.603, 9.205, 22.042], [3.229, 8.379, 22.084], [-3.458, 3.387, 22.051], [-5.891, 6.672, 22.029], [-0.103, 5.862, 22.078]]}}, {"contact_face": "(100)", "contact_strains_percent": [2.0, 2.0], "area_angstrom2": 69.0, "formula": "As33Ga50In16Sc18", "electron_barrier_eV": -0.28, "hole_barrier_eV": 0.8, "interface_energy_J_per_m2": null, "rough_electron_barriers_at_the_semiconductors_upper_and_lower_faces_from_the_field_in_its_middle_eV": [-0.2, -0.36], "depth_of_the_deepest_atom_whose_bonding_differs_from_the_bulks_angstrom": 5.8, "k_mesh": [4, 4, 1], "largest_force_eV_per_angstrom": 0.082, "relaxation_settled": true, "thickest_mixed_layer_angstrom": 3.4, "contact_atoms": 52, "contact_atoms_over_3.6_angstrom_from_the_semiconductors": 28, "structure_from_the_learned_potential": {"lattice_angstrom": [[8.308, -0.0, 0.0], [-0.0, 8.308, 0.0], [1.824, 0.82, 37.343]], "species": ["Ga", "Ga", "Ga", "Ga", "Ga", "Ga", "Ga", "Ga", "In", "Sc", "Sc", "Sc", "Sc", "In", "In", "As", "As", "As", "As", "Sc", "In", "Ga", "Ga", "Ga", "Ga", "As", "As", "As", "As", "In", "In", "In", "In", "As", "As", "As", "As", "Ga", "Ga", "Ga", "Ga", "As", "As", "As", "As", "In", "In", "In", "In", "As", "As", "As", "As", "Ga", "Ga", "Ga", "Ga", "As", "As", "As", "As", "In", "In", "In", "In", "As", "As", "As", "As", "Ga", "Ga", "Ga", "Ga", "Sc", "As", "As", "As", "As", "Sc", "Sc", "Sc", "Sc", "As", "Ga", "Ga", "Ga", "Ga", "Ga", "Ga", "Ga", "Ga", "Ga", "Ga", "Sc", "Sc", "Sc", "Sc", "Ga", "Ga", "Ga", "Ga", "Ga", "Ga", "Ga", "Ga", "Ga", "Ga", "Ga", "Ga", "Sc", "Sc", "Sc", "Sc", "Ga", "Ga", "Ga", "Ga"], "cartesian_positions_angstrom": [[4.345, 3.318, -13.192], [8.605, 3.315, -13.215], [8.32, 7.471, -13.324], [4.656, 7.456, -13.298], [2.326, 1.564, -13.205], [2.338, 5.236, -13.377], [6.474, 9.468, -13.182], [6.478, 5.516, -13.201], [2.326, 7.573, -11.617], [8.504, 9.583, -11.234], [4.446, 9.543, -11.201], [8.691, 5.384, -11.351], [4.278, 5.394, -11.283], [6.461, 3.406, -10.833], [2.296, 3.415, -9.935], [4.25, 7.348, -9.475], [8.642, 7.444, -9.587], [8.335, 2.466, -8.762], [4.507, 2.394, -8.767], [2.179, 6.188, -8.057], [6.545, 5.874, -8.943], [0.062, 0.39, -7.417], [8.074, 4.36, -7.217], [4.329, 0.374, -7.373], [4.281, 4.482, -7.464], [6.345, 8.326, -5.987], [6.108, 4.128, -5.813], [2.174, -0.002, -6.078], [2.002, 4.199, -6.007], [6.231, 6.231, -4.323], [6.231, 2.077, -4.323], [2.077, 6.231, -4.323], [2.077, 2.077, -4.323], [-0.0, 6.231, -2.726], [8.308, 2.077, -2.726], [4.154, 6.231, -2.726], [4.154, 2.077, -2.726], [0.0, 0.0, -1.363], [8.308, 4.154, -1.363], [4.154, -0.0, -1.363], [4.154, 4.154, -1.363], [6.231, 8.308, 0.0], [6.231, 4.154, 0.0], [2.077, -0.0, 0.0], [2.077, 4.154, 0.0], [6.231, 6.231, 1.597], [6.231, 2.077, 1.597], [2.077, 6.231, 1.597], [2.077, 2.077, 1.597], [-0.0, 6.231, 3.195], [8.308, 2.077, 3.195], [4.154, 6.231, 3.195], [4.154, 2.077, 3.195], [0.0, 0.0, 4.557], [8.308, 4.154, 4.557], [4.154, -0.0, 4.557], [4.154, 4.154, 4.557], [6.22, 8.291, 5.924], [6.221, 4.159, 5.943], [2.088, -0.019, 5.924], [2.087, 4.157, 5.944], [6.088, 2.059, 7.498], [2.212, 2.057, 7.498], [6.184, 6.236, 7.547], [2.117, 6.235, 7.548], [8.304, 2.065, 8.919], [8.305, 6.292, 9.128], [4.152, 6.24, 9.201], [4.152, 2.033, 9.268], [8.307, 3.974, 10.327], [8.309, 0.313, 10.539], [4.152, 4.178, 10.563], [4.153, 8.241, 10.669], [-0.007, 6.247, 11.819], [1.946, 4.159, 11.913], [6.358, 4.159, 11.915], [6.288, 8.272, 12.101], [2.018, 8.27, 12.1], [2.195, 2.14, 13.864], [6.112, 2.138, 13.867], [2.307, 6.128, 14.005], [6.0, 6.131, 14.011], [4.156, 4.096, 14.056], [-0.002, 4.2, 14.152], [4.154, 8.303, 14.19], [-0.002, 6.442, 15.796], [-0.001, 1.934, 15.819], [6.349, 0.01, 15.946], [1.958, 0.01, 15.944], [2.115, 4.118, 16.05], [6.195, 4.12, 16.052], [4.151, 2.081, 16.102], [4.151, 6.226, 16.175], [6.273, 6.213, 18.032], [6.258, 2.063, 18.04], [2.029, 6.212, 18.031], [2.042, 2.062, 18.042], [8.307, 8.308, 18.04], [8.308, 4.128, 17.908], [4.152, 8.299, 17.967], [4.153, 4.141, 18.129], [6.152, 8.297, 20.042], [6.294, 4.133, 20.043], [2.156, 8.294, 20.041], [2.015, 4.136, 20.04], [8.306, 6.22, 20.035], [8.303, 2.101, 20.058], [4.151, 6.278, 20.037], [4.152, 2.035, 20.049], [6.249, 6.2, 22.023], [6.224, 2.073, 22.063], [2.056, 6.198, 22.024], [2.075, 2.076, 22.056], [8.304, 8.302, 21.965], [8.301, 4.13, 22.299], [4.155, 8.307, 22.241], [4.154, 4.15, 21.939]]}, "structure_relaxed_in_r2scan": {"lattice_angstrom": [[8.308, 0.0, 0.0], [0.0, 8.308, 0.0], [1.824, 0.731, 37.407]], "species": ["Ga", "Ga", "Ga", "Ga", "Ga", "Ga", "Ga", "Ga", "In", "Sc", "Sc", "Sc", "Sc", "In", "In", "As", "As", "As", "As", "Sc", "In", "Ga", "Ga", "Ga", "Ga", "As", "As", "As", "As", "In", "In", "In", "In", "As", "As", "As", "As", "Ga", "Ga", "Ga", "Ga", "As", "As", "As", "As", "In", "In", "In", "In", "As", "As", "As", "As", "Ga", "Ga", "Ga", "Ga", "As", "As", "As", "As", "In", "In", "In", "In", "As", "As", "As", "As", "Ga", "Ga", "Ga", "Ga", "Sc", "As", "As", "As", "As", "Sc", "Sc", "Sc", "Sc", "As", "Ga", "Ga", "Ga", "Ga", "Ga", "Ga", "Ga", "Ga", "Ga", "Ga", "Sc", "Sc", "Sc", "Sc", "Ga", "Ga", "Ga", "Ga", "Ga", "Ga", "Ga", "Ga", "Ga", "Ga", "Ga", "Ga", "Sc", "Sc", "Sc", "Sc", "Ga", "Ga", "Ga", "Ga"], "cartesian_positions_angstrom": [[4.381, 3.384, -13.228], [8.564, 3.38, -13.242], [8.419, 7.531, -13.389], [4.544, 7.516, -13.37], [2.322, 1.58, -13.217], [2.336, 5.322, -13.392], [6.47, 9.523, -13.273], [6.467, 5.505, -13.28], [2.329, 7.645, -11.498], [8.457, 9.605, -11.286], [4.482, 9.594, -11.253], [8.651, 5.478, -11.42], [4.307, 5.466, -11.358], [6.471, 3.461, -10.962], [2.257, 3.381, -10.021], [4.287, 7.425, -9.505], [8.624, 7.454, -9.553], [8.287, 2.38, -8.761], [4.478, 2.371, -8.754], [2.245, 6.201, -8.073], [6.509, 5.787, -8.992], [0.066, 0.394, -7.358], [8.099, 4.334, -7.279], [4.308, 0.413, -7.341], [4.299, 4.456, -7.461], [6.327, 8.309, -5.948], [6.135, 4.129, -5.816], [2.172, -0.019, -6.012], [1.991, 4.199, -5.994], [6.231, 6.231, -4.323], [6.231, 2.077, -4.323], [2.077, 6.231, -4.323], [2.077, 2.077, -4.323], [0.0, 6.231, -2.726], [8.308, 2.077, -2.726], [4.154, 6.231, -2.726], [4.154, 2.077, -2.726], [0.0, 0.0, -1.363], [8.308, 4.154, -1.363], [4.154, 0.0, -1.363], [4.154, 4.154, -1.363], [6.231, 8.308, 0.0], [6.231, 4.154, 0.0], [2.077, 0.0, 0.0], [2.077, 4.154, 0.0], [6.231, 6.231, 1.597], [6.231, 2.077, 1.597], [2.077, 6.231, 1.597], [2.077, 2.077, 1.597], [0.0, 6.231, 3.195], [8.308, 2.077, 3.195], [4.154, 6.231, 3.195], [4.154, 2.077, 3.195], [0.0, 0.0, 4.557], [8.308, 4.154, 4.557], [4.154, 0.0, 4.557], [4.154, 4.154, 4.557], [6.22, 8.293, 5.916], [6.217, 4.16, 5.931], [2.088, -0.015, 5.915], [2.09, 4.16, 5.931], [6.089, 2.063, 7.506], [2.214, 2.062, 7.506], [6.185, 6.235, 7.549], [2.12, 6.235, 7.549], [8.306, 2.061, 8.904], [8.307, 6.251, 9.079], [4.152, 6.256, 9.187], [4.152, 2.04, 9.269], [8.306, 3.978, 10.32], [8.308, 0.272, 10.492], [4.152, 4.198, 10.573], [4.153, 8.242, 10.707], [-0.001, 6.271, 11.833], [1.951, 4.173, 11.907], [6.352, 4.174, 11.905], [6.292, 8.286, 12.105], [2.014, 8.284, 12.104], [2.242, 2.168, 13.911], [6.063, 2.17, 13.91], [2.322, 6.12, 14.028], [5.985, 6.12, 14.025], [4.153, 4.123, 14.041], [-0.002, 4.195, 14.204], [4.152, 8.317, 14.21], [0.0, 6.398, 15.858], [-0.002, 1.945, 15.823], [6.322, 0.006, 15.92], [1.984, 0.005, 15.921], [2.083, 4.128, 16.064], [6.223, 4.128, 16.063], [4.153, 2.019, 16.123], [4.154, 6.25, 16.168], [6.258, 6.23, 18.035], [6.257, 2.07, 18.036], [2.051, 6.229, 18.037], [2.05, 2.071, 18.04], [8.307, 8.323, 18.096], [8.307, 4.154, 17.873], [4.154, 8.306, 18.001], [4.153, 4.141, 18.109], [6.221, 8.308, 20.048], [6.25, 4.138, 20.05], [2.084, 8.304, 20.048], [2.055, 4.142, 20.052], [8.309, 6.21, 20.046], [8.302, 2.108, 20.066], [4.154, 6.265, 20.056], [4.153, 2.033, 20.063], [6.227, 6.181, 22.03], [6.204, 2.086, 22.082], [2.074, 6.185, 22.041], [2.098, 2.086, 22.08], [8.302, 8.298, 22.021], [8.303, 4.124, 22.256], [4.156, 8.308, 22.236], [4.149, 4.15, 21.934]]}}], "notes_on_the_results": {"why_null": "Values of interface_energy_J_per_m2 and interface_energy_with_no_reservoir_J_per_m2 that aren't known to be sound are left out.", "notes": ["at electron barriers under 0.17 eV the Fermi level is inside r²SCAN's own conduction band, whose electrons may hold the barrier up", "in all of its cells the two crystals have mixed, so the interface isn't abrupt: the barrier there is that of the mixed layer found, and not of the contact's own crystal and face, and the interface energy includes the heat of that reaction, as far as this thin cell and short search let it go", "the search could add or remove atoms at the chemical potentials given, as if from a reservoir", "along (001) this ordered alloy is a stack of pure planes, and the search tried only three of each face's four endings, so which parent compound's layer meets the contact, and a surplus of up to a plane, may come from that limit or from only a slight preference", "the calculated gap is 0.2 to 0.4 eV narrower than the measured one"]}, "run_times": ["structure search with the learned potential PET-MAD, 3 runs (117 to 152 atoms): 496 to 649 s each on 16 vCPUs (Intel Xeon).", "r²SCAN relaxation of a contact's cell in our DFT code (152 atoms): 81 s on 32 vCPUs (AMD EPYC).", "r²SCAN single point of a contact's cell in our DFT code, 2 runs (117 to 152 atoms): 65 to 104 s each on 32 vCPUs (AMD EPYC).", "r²SCAN single point of the bulk semiconductor in our DFT code (4 atoms): 7 s on 16 vCPUs (Intel Xeon).", "r²SCAN single points of the bulk references in our DFT code, 5 runs (1 to 4 atoms): 4 to 9 s each on 8 vCPUs (AMD EPYC, Intel Xeon).", "r²SCAN single points of the bulk references in our DFT code (2 atoms): 3 s on 16 vCPUs (AMD EPYC).", "r²SCAN relaxation of a contact's cell in our DFT code (117 atoms): 99 s on 16 vCPUs (AMD EPYC)."]}